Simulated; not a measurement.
{"formula": "TaNbV2O6", "space_group": "R3", "property": "magnetic ground state among collinear orders", "method": {"name": "r²SCAN+U (U = 1 eV on V)", "program": "dft", "known_error": "On oxides and halides with a U in our tests, it told rightly whether a magnet has a net moment or is an antiferromagnet in 158 of 184, missed measured ordered moments by 0.3 μB on average, and gave an order to 10 of 11 that really have none. Its competing phases and elements may have used one too. Put on one zero, their energies agreed within 0.13 meV per atom in nine of ten, but about one magnetic run in fifty ended in another state."}, "notes": ["The moments are spins alone, and a site's is that within a sphere whose radius is about 0.4 of its atom's shortest bond. That holds only a third to three quarters of a 4d or 5d ion's spin.", "A label such as V1 counts that element's sites, in the structure's order.", "The values with spin–orbit coupling rest on a further run, with no atom moved and the spins started along c. All the others leave it out."], "caution": "Some of these results are doubtful; see the notes after them.", "values": {"magnetic_order": "antiferromagnetic", "kind_of_order_is_decided_in_this_method": true, "net_moment_μB_per_formula_unit": 0.0, "site_moments_μB": {"Nb": [0.73, -0.73], "V1": [2.01, -2.01], "V2": [2.01, -2.01]}, "with_spin_orbit": {"sizes_of_spin_moments_μB": {"Nb": 0.72, "V": 2.01}}, "without_it_on_the_same_k_points": {"sizes_of_spin_moments_μB": {"Nb": 0.73, "V": 2.01}}, "list_of_orders": [{"order": "parallel spins on V1 and V2 with Nb opposed", "energy_meV_per_magnetic_atom": 0}, {"order": "spins opposed in all of the Nb–V1 pairs at 2.73 Å, 5/6 of the Nb–V2 pairs at 3.02 Å, 2/3 of the Nb–V1 pairs at 3.66 Å, 1/6 of the V1–V2 pairs at 3.84 Å and 1/6 at 3.86 Å", "energy_meV_per_magnetic_atom": 12.9}, {"order": "the ground state's order (spins opposed in all of the Nb–V1 pairs at 2.73 Å, 2/3 of the Nb–V2 pairs at 3.02 Å, 2/3 of the Nb–V1 pairs at 3.66 Å, 1/3 of the V1–V2 pairs at 3.84 Å and 2/3 at 3.86 Å)", "energy_meV_per_magnetic_atom": 22}]}, "structure": {"cell": {"a": 5.176, "c": 14.615}, "sites": [["Ta", "3a", 0, 0, 0], ["Nb", "3a", 0, 0, 0.4988], ["V", "3a", 0, 0, 0.3107], ["V", "3a", 0, 0, 0.8094], ["O", "9b", 0.0199, 0.3349, 0.069], ["O", "9b", 0.0344, 0.6759, 0.5749]], "relaxed_in": "r²SCAN+U (U = 1 eV on V)", "starting_structure": "a calculated one from the Alexandria database"}, "ground_state": {"method": "r²SCAN+U", "program": "dft", "energy_above_hull_meV_per_atom": 92}, "notes_on_the_results": {"notes": ["By their coarse meshes of k-points, the list's energies can be several meV off.", "Spins are opposed in all of the Nb–V1 pairs at 2.75 Å and in 2/3 of the Nb–V2 pairs at 3.01 Å.", "This is the lowest state found from 11 collinear starts. The list's distances and energies, per Nb or V atom, are from rougher runs with fewer k-points, on the structure relaxed from parallel spins. With the two compared states relaxed and with the full k-points, this state lies 2.8 meV per Nb or V atom below the state whose large V spins are parallel. The list leaves out further states, from +22 up.", "In its magnetic order, a distortion strains the crystal by up to 1.5% and shifts atoms by up to 0.05 Å, which is averaged out in the structure that is given. Before that averaging, Nb has 6 O at 2.06 to 2.21 Å; V2 has 6 O at 2.11 to 2.15 Å.", "The electrons with a U may settle in several states, and this is the lowest that a search found in this cell.", "The crystal has moments on Nb, which has no U, and in our tests on such compounds the gap in r²SCAN+U was typically a third of HSE06's."]}}